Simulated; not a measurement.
{"material": "amorphous Al₈₂Si₁₈ oxide", "nominal_atomic_percent": {"Al": 31.66, "O": 61.39, "Si": 6.95}, "how_its_cells_were_made": "The learned potential PET-MAD-S 1.6 cooled 6 melts of about 101 atoms (starting temperature 3100 to 3700 K) at 69 to 82 K/ps, with its pressure corrected to DFT's, to 45% of their starting temperature, and then to 300 K in a few ps. VASP, in r²SCAN+rVV10 without spin, then relaxed each glass's atoms and volume at 0 K. Springs kept the hot anions from pairing. So fast a quench leaves more disorder than a real glass has, and the composition may really crystallise or unmix.", "cell": "Number 6 of 6. One cell's values scatter about the glass's.", "atoms_in_the_cell": {"Al": 32, "O": 62, "Si": 7}, "structure": {"method": "A learned potential's quench, last relaxed in r²SCAN+rVV10 by our DFT code.", "cubic_cell_side_angstrom": 10.244, "positions_angstrom": {"Al": [[5.25, 0.59, 8.8], [2.41, 9.81, 4.43], [5.52, 8.45, 1.05], [0.9, 0.48, 0.07], [0.13, 8.78, 2.0], [9.34, 3.63, 3.79], [1.7, 7.75, 8.91], [10.11, 5.19, 9.98], [3.98, 5.19, 5.61], [2.87, 7.66, 2.39], [10.2, 8.93, 6.09], [7.44, 9.18, 2.66], [4.49, 4.76, 2.32], [6.09, 6.47, 3.75], [8.11, 10.0, 9.91], [4.35, 3.01, 7.35], [5.24, 0.89, 5.8], [6.77, 5.8, 0.41], [6.81, 2.04, 3.19], [8.88, 6.38, 5.56], [7.77, 9.53, 7.15], [3.35, 10.02, 0.46], [1.37, 2.78, 8.22], [9.46, 7.43, 8.16], [7.64, 3.06, 9.07], [9.88, 4.25, 6.98], [4.67, 7.61, 8.77], [1.2, 1.35, 2.71], [8.74, 6.35, 2.48], [1.44, 5.5, 2.21], [2.91, 4.87, 9.73], [0.15, 1.34, 5.68]], "O": [[1.21, 10.13, 5.66], [8.18, 1.6, 10.2], [0.11, 2.13, 4.03], [4.28, 1.26, 10.22], [0.71, 8.23, 7.53], [3.1, 6.6, 9.15], [5.17, 1.84, 4.22], [4.79, 4.84, 7.27], [0.78, 1.37, 8.9], [4.28, 4.11, 0.46], [9.76, 9.75, 0.64], [5.3, 7.25, 5.2], [2.61, 1.33, 3.95], [2.01, 9.23, 9.83], [3.42, 3.43, 2.82], [1.01, 9.82, 3.11], [1.17, 7.35, 1.91], [6.0, 2.53, 6.5], [1.83, 5.43, 3.91], [6.94, 0.29, 8.47], [3.33, 6.05, 1.94], [6.2, 9.64, 6.19], [8.34, 3.16, 7.38], [4.74, 9.24, 9.64], [4.01, 8.39, 7.3], [6.98, 9.46, 0.93], [8.47, 8.75, 8.7], [6.13, 7.08, 7.82], [7.7, 2.98, 4.62], [2.6, 7.96, 4.14], [8.9, 8.15, 2.68], [3.56, 3.34, 5.6], [8.91, 3.81, 10.2], [2.19, 0.81, 1.27], [6.88, 4.88, 9.03], [0.51, 4.31, 8.52], [6.16, 7.94, 2.71], [5.88, 2.62, 9.19], [5.84, 2.5, 1.74], [0.21, 2.02, 1.34], [8.55, 8.07, 6.28], [8.44, 6.19, 0.75], [3.0, 3.46, 8.5], [6.17, 5.34, 2.02], [7.37, 0.42, 3.43], [0.26, 6.84, 9.5], [9.54, 4.64, 5.28], [2.63, 6.17, 6.15], [0.68, 2.74, 6.59], [9.92, 5.0, 2.62], [1.45, 4.79, 0.57], [7.01, 5.01, 6.27], [9.12, 0.25, 6.34], [8.28, 2.92, 2.39], [4.31, 1.18, 7.38], [3.9, 8.9, 1.74], [9.16, 5.9, 7.33], [5.55, 7.0, 0.05], [7.85, 6.23, 4.05], [0.28, 7.3, 5.1], [4.09, 9.79, 5.12], [4.9, 5.14, 4.1]], "Si": [[7.29, 3.4, 6.11], [3.68, 2.55, 4.12], [4.88, 8.58, 5.97], [1.78, 6.68, 4.89], [5.03, 2.64, 0.39], [6.26, 5.53, 7.63], [9.0, 2.55, 1.0]]}}, "density": {"method": "The volume that VASP's r²SCAN+rVV10 gave after the learned potential's quench.", "known_error": "It was 4% from the measured density (root mean square) in 45 oxide glasses and dense films.", "g_per_cm3": 3.17}, "thermal_conductivity": {"method": "Calculated by the harmonic theory of Allen and Feldman, in r²SCAN+rVV10 without spin, by our plane-wave PAW DFT code. That relaxed the cell's atoms again at its volume, to 0.003 eV/Å, and found its force constants by perturbation theory, at 500 eV and Γ. They were interpolated to 4×4×4 wavevectors, with the long-ranged forces of the Born charges. A mode's diffusivity sums its couplings to the others by the heat flux, and we gave that sum's delta function a Gaussian's standard deviation of 1.6 meV, which is four spacings of the lower half of the modes. The modes have Bose–Einstein statistics, and the structure is frozen at every temperature. Anharmonicity, the long free paths of sound waves, any electrons' heat and a film's interfaces are left out.", "known_error": "It usually reads low, and it failed its check on films. For about 55 bulk oxide glasses at room temperature, it gave a median 0.8 of the measured value, and 0.65 to 1.1 for eight in ten. About a quarter of those were measured as diffusivities, which we multiplied by our own heat capacities. For 19 oxide and nitride films the median was 0.8 too, but that range was 0.5 to 1.6, and it predicted the changes between one laboratory's films no better than assuming none. In–Zn and In–Ga–Zn oxides read 0.45 to 0.75, and no oxide of Hf or Zr could be checked. Other temperatures are nearly unchecked, and the cold values can be much lower still, as Si₃N₄'s was at 100 K.", "at_300_k_w_per_m_k": 1.48, "along_x_y_and_z_at_300_k_w_per_m_k": [1.45, 1.55, 1.45], "by_temperature_w_per_m_k": {"100 K": 0.549, "150 K": 0.881, "200 K": 1.14, "250 K": 1.34, "300 K": 1.48, "400 K": 1.67, "500 K": 1.77, "600 K": 1.84}}, "dielectric_response": {"method": "Perturbation theory in r²SCAN+rVV10 by our DFT code, on a shifted 2×2×2 mesh, with the ions' part from the harmonic modes at Γ. One soft mode can dominate that part in a cell.", "known_error": "These weren't themselves checked against measurements. In 356 oxide cells both constants were a median 2% above those of a method in VASP, whose static constant erred by about 25% against measured oxides. That one was 1.6 to 1.8 times too high for five of nine films with much La or Zr, and only 0.4 to 0.6 of the four highest measured constants, those of Nb₂O₅, SrTa₂O₆, LaLuO₃ and a bismuth borate.", "electronic_dielectric_constant": 2.79, "static_dielectric_constant": 8.4, "mean_born_charges_e": {"Al": 2.81, "O": -1.81, "Si": 3.15}}, "run_times": ["r²SCAN+rVV10 relaxation, perturbation theory with a field and Allen–Feldman sums in our DFT code (101 atoms): 328 s on 16 vCPUs (AMD EPYC)."]}